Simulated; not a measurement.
{"formula": "Zr3Co6Ge2", "space_group": "Im-3m", "property": "relaxed structure and formation energy", "method": {"name": "r²SCAN", "program": "dft", "known_error": "On magnetic metals in our tests, it missed measured formation enthalpies by 0.08 eV per atom and volumes by 2% on average. Its competing phases and elements may have used any of our builds. Put on one zero, their energies agreed within 0.13 meV per atom in nine of ten, but about one magnetic run in fifty ended in another state."}, "notes": ["A learned potential took the relaxation's first steps, and DFT finished it. No distortion of lower symmetry was looked for, except any that an order of spins or orbitals brings, so the crystal may be unstable against one.", "The hull is built from a list of measured and predicted phases of these elements, in the same method. Most of those were relaxed by a learned potential and then loosely by DFT, which in a few left the potential's cell as it was.", "In our tests the cohesive energies of 22 transition metals missed by 0.4 eV per atom on average, and a compound carries its elements' errors in proportion.", "The states at the Fermi level are averaged over about 0.1 eV.", "The formation energy is relative to ω-Zr (lower in r²SCAN than its usual form), ferromagnetic fcc Co (lower in r²SCAN than its usual form) and diamond Ge.", "Our list of phases has no other structure of this formula, so none was compared.", "r²SCAN puts the magnetic metals Cr, Fe and Co too low in energy beside many of their compounds, so one that has been made can seem unstable, most of all where that element is among its competing phases. In our tests, the formation energies of CoSb, Co₂P, Zr₂Co, HfCo₂, FeGe, FeSi and Cr₃Si lay about 0.1 to 0.2 eV per atom above measured ones, but those of Pt's alloys with Cr or Fe (CrPt₃, FePt, FePt₃ and Fe₃Pt) lay about as far below.", "r²SCAN can give a metal moments that are too large, or that the real one lacks, and can choose the wrong order."], "values": {"formation_energy_eV_per_atom": -0.384, "energy_above_hull_meV_per_atom": 74, "cohesive_energy_eV_per_atom": 5.22, "band_gap_eV": 0.0, "states_at_fermi_level_per_eV_per_atom": 0.76, "unenhanced_sommerfeld_coefficient_mJ_per_K2_per_mol_of_atoms": 1.78, "density_g_per_cm3": 8.08, "volume_Å3_per_atom": 14.43, "magnetic_order": "ferromagnetic", "kind_of_order_is_decided_in_this_method": true, "net_moment_μB_per_formula_unit": 8.68, "dimensions_of_bonding": 3, "is_polar": false, "nearest_neighbours_Å": {"Co–Ge": 2.42, "Zr–Co": 2.67}, "neighbours": {"Zr": "8 Co (4 at 2.67 and 4 at 2.98 Å), 4 Ge at 3.05 Å and 4 Zr at 3.45 Å", "Co": "2 Ge at 2.42 Å, 6 Co (4 at 2.49 and 2 at 2.72 Å) and 4 Zr (2 at 2.67 and 2 at 2.98 Å)", "Ge": "6 Co at 2.42 Å and 6 Zr at 3.05 Å [icosahedron]"}, "lowest_mixture_of_other_formulas": [{"formula": "ZrCoGe", "space_group": "Pnma", "share_of_atoms": 0.545, "formation_energy_eV_per_atom": -0.682, "structure_is_from": "the Materials Project"}, {"formula": "Zr6Co23", "space_group": "Fm-3m", "share_of_atoms": 0.439, "formation_energy_eV_per_atom": -0.195, "structure_is_from": "the Materials Project"}, {"formula": "Co", "share_of_atoms": 0.015}], "energy_above_that_mixture_meV_per_atom": 74}, "structure": {"cell": {"a": 8.595}, "sites": [["Zr", "12e", 0.284, 0, 0], ["Co", "24h", 0, 0.3418, 0.3418], ["Ge", "8c", 0.25, 0.25, 0.25]], "relaxed_in": "r²SCAN", "before_relaxation": {"source": "a calculated one from the Alexandria database", "space_group": "Im-3m", "cell": {"a": 8.533}, "sites": [["Zr", "12e", 0.2817, 0, 0], ["Co", "24h", 0, 0.3475, 0.3475], ["Ge", "8c", 0.25, 0.25, 0.25]]}}, "notes_on_the_results": {"notes": ["The relaxed crystal is itself among the listed phases, one from Alexandria."]}, "run_times": {"relaxation_and_ground_state": ["The learned potential PET-OMat, first guess at the structure, which DFT may not use (22 atoms): 11 s on 4 vCPUs (AMD EPYC).", "r²SCAN single point, 5 runs (22 atoms): from 19 s (5×5×5 k-mesh, light settings) to 52 s (108 k-points, spin-polarised, light settings) on 4 vCPUs (Intel Xeon), summing to 2.9 min.", "r²SCAN single point, 14 runs (spin-polarised): from 14 s (22 atoms, 5×5×5 k-mesh, light settings) to 3.7 min (88 atoms, 64 k-points) on 16 vCPUs (Intel Xeon), summing to 17 min.", "r²SCAN relaxation, 7 runs: from 12 s (22 atoms, 5×5×5 k-mesh, 6 steps) to 4.6 min (88 atoms, 30 k-points, spin-polarised, 8 steps) on 16 vCPUs (Intel Xeon), summing to 12 min.", "r²SCAN single point with band energies (22 atoms, 256 k-points, bands at 47 k-points, spin-polarised): 50 s on 16 vCPUs (Intel Xeon).", "Together these used 7.9 vCPU-hours."]}}